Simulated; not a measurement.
{"formula": "Np2SnF11", "space_group": "Ibam", "property": "Mössbauer parameters", "of": {"nucleus": "237Np"}, "method": {"name": "r²SCAN", "program": "dft", "known_error": "In our tests its isomer shifts missed 6 measured ones by 6 mm/s on average, of a range of 92."}, "notes": ["The parameters are for atoms at rest. They are calculated with harder PAW data than usual. Velocities are for the γ ray of 59.54 keV. They are calculated without the U, on the structure and in the magnetic order that r²SCAN+U gave. The coupling is eQVzz, for the ground level's tabulated quadrupole moment Q of +3886 mb (Stone, IAEA, INDC(NDS)-0833, 2021).", "The isomer shift is against NpAl₂, from the density at the nucleus by a straight line that is fitted to the measured shifts of 6 sites. So few sites, of which only one is in a metal, make the known error itself unsure. The one of Np(VI) was missed by 16 mm/s when it was left out of the fit. We haven't compared this nucleus's calculated couplings with measured ones.", "Spin–orbit coupling is left out, which can move the gradients at and beside Np and Sn. In our tests it moved some heavy elements' by next to nothing, and Bi's in Bi₂Se₃ by over half.", "The gradients are those of the magnetic state, whose order, uneven filling of the orbitals or slight distortion can give a site a gradient or an asymmetry that the structure's symmetry forbids.", "The remaining notes are on the crystal's structure and ground state.", "The ground state's moments on neptunium are the spins alone, without the orbital moments that spin–orbit coupling brings. The real moments on neptunium, and their order, may be quite different, or they may vanish.", "r²SCAN+U can choose the wrong magnetic order, or give one to a crystal that really has none."], "caution": "The crystal's structure or ground state is in some doubt; see the notes after the results.", "structure": {"cell": {"a": 8.316, "b": 10.335, "c": 10.495}, "sites": [["Np", "8j", 0.1488, 0.3181, 0], ["Sn", "4a", 0, 0, 0.25], ["F", "4d", 0.5, 0, 0], ["F", "8j", 0.1264, 0.7095, 0], ["F", "16k", 0.0856, 0.1599, 0.1472], ["F", "16k", 0.1961, 0.0651, 0.3573]], "relaxed_in": "r²SCAN+U (U = 1 eV on Np)", "starting_structure": "a calculated one from the Alexandria database"}, "values": {"sites": {"Np": {"isomer_shift_mm_per_s": 16, "quadrupole_coupling_mm_per_s": null}}}, "ground_state": {"method": "r²SCAN+U", "program": "dft", "energy_above_hull_meV_per_atom": 119, "magnetic_order": "ferromagnetic", "kind_of_order_is_decided_in_this_method": false}, "notes_on_the_results": {"notes": ["At Np the calculation gives a quadrupole coupling eQVzz of +114.89 mm/s, from Vzz = +58.7 along c and η = 0.29, with Vzz in 10²¹ V/m².", "No quadrupole coupling is given as a value, since the f shell may be partly filled, and this calculation can't be relied on for which of its orbitals are filled.", "No hyperfine field is given, since at Np it usually comes mostly from the 5f electrons' orbital moment, which needs spin–orbit coupling.", "The remaining notes are on the crystal's structure and ground state.", "The magnetic order is undecided, since a further order might lie lower by a rougher run, and the search that included it couldn't be completed.", "The electrons with a U may settle in several states, and this is the lowest that a search found in this cell.", "The ground state's Fermi level lies less than 0.1 eV above a gap of about 0.7 eV, with 2 electrons between them for every 28 atoms, and about 0.2 eV below a gap of about 1.3 eV, with 2 holes between them for every 28 atoms.", "The crystal comes out as a metal with its U, which suits insulators: a U favours moments, and an order of charges or orbitals that would open a gap can be missed."]}, "run_times": {"this_property": ["r²SCAN single point (28 atoms, 3×3×3 k-mesh, spin-polarised): 81 s on 4 vCPUs (AMD EPYC).", "r²SCAN single point (28 atoms, 192 k-points, spin-polarised): 6.0 min on 16 vCPUs (Intel Xeon).", "r²SCAN single point with electric field gradients, 2 runs (28 atoms, spin-polarised, 800 eV cutoff): 3.2 min (5×5×5 k-mesh) and 5.5 min (256 k-points) on 16 vCPUs (AMD EPYC).", "Together these used 4.0 vCPU-hours."]}}